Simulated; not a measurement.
{"formula": "KGdSe4", "space_group": "P4/nbm", "property": "Bader charges", "method": {"name": "r²SCAN+rVV10, with Bader's analysis of the density", "program": "our DFT code", "known_error": "In our tests on over 100 crystals, our DFT code's and VASP's mean charges of an element differed by 0.01 e in the median, and by about 0.3 e at most, in perchlorates, where our DFT code's match a calculation with all the electrons."}, "notes": ["A Bader charge is not an oxidation state: in a salt it's usually smaller, and in an alloy it also counts how the atoms share the space.", "Our own script averages the atoms' charges, and gives any maximum of the density on a bond between two like atoms of a non-metal or metalloid to those atoms.", "The remaining notes are on the crystal's structure and ground state.", "r²SCAN+rVV10 can choose the wrong magnetic order, or give one to a crystal that really has none."], "caution": "The crystal's structure or ground state is in some doubt; see the notes after the results.", "values": {"mean_charges_e": {"K": 0.81, "Gd": 1.82, "Se": -0.66}, "mean_basin_volumes_Å3": {"K": 21.4, "Gd": 17.0, "Se": 30.5}}, "structure": {"origin_choice": 2, "cell": {"a": 6.265, "c": 8.181}, "sites": [["K", "2a", 0.25, 0.25, 0], ["Gd", "2b", 0.25, 0.25, 0.5], ["Se", "8m", 0.1147, 0.8853, 0.2876]], "relaxed_in": "r²SCAN+rVV10", "starting_structure": "a calculated one, made by putting other elements into a structure from the Materials Project or the Crystallography Open Database and relaxing it with the learned potential PET-OMat"}, "ground_state": {"method": "r²SCAN+rVV10", "program": "our DFT code", "energy_above_hull_meV_per_atom": 0, "magnetic_order": "antiferromagnetic"}, "notes_on_the_results": {"notes": ["The remaining notes are on the crystal's structure and ground state.", "At its size, the gap in r²SCAN+rVV10 is typically 20 to 40% too narrow, by our tests, and can be under half the real one."]}, "run_times": {"this_property": ["Our DFT code, r²SCAN+rVV10 single point with Bader charges (12 atoms, 108 k-points, spin-polarised): 4.4 min on 4 vCPUs (Intel Xeon)."]}}